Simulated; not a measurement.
{"material": "amorphous SiO₂/largely crystalline HfO₂ with an oxide layer of 50% B and 50% Y", "family": "dipole layers between amorphous silica and largely crystalline hafnia", "design": {"dopant": "B", "codopant": "Y", "share": 50}, "added_cations_1e14_per_cm2": {"B": 3.63, "Y": 3.63}, "method": "Learned potentials made this structure. NEP89 quenched the two films, and PET-MAD relaxed them, and then, with every mass set to 25 u, melted the middle of the stack at 5000 K, held it at 3200 K for 4.5 ps, cooled it to 1400 K in 9 ps and then to 100 K, and relaxed it. r²SCAN at 500 eV (PAW, Γ point, dipole correction) then relaxed it for up to 12 steps, towards 0.12 eV/Å. Atoms tagged 0 stayed where the potentials put them, and those tagged 2 moved as one body. The undoped stacks' and crystalline oxides' values were calculated beforehand in the DFT code, with the same PAW files. A threshold shift is the vacuum step of a blank, which is the same stack with a layer of HfO₂, less this stack's.", "check_against_measurements": "This method missed its check: for six elements, differences between mean shifts were 0.32 V off, where 0.25 was allowed and predicting no change gives 0.44. That supports a large change's direction, and not its size. The other quantities are unchecked. No measured shift was compared for B. Measured with Y alone, in other stacks: −0.14 V for 0.1 nm of its oxide, and −0.22 V for 0.7 nm (Zheng et al., IEEE Transactions on Electron Devices, 2022).", "limits": "There is no silicon channel, gate metal or fixed charge, and the layer was put at the interface by hand. The potentials have no explicit long-range electrostatics. PET-MAD's energies favour large dipoles more than r²SCAN's do, so it probably exaggerates differences between layers. The slab's free faces can set its gap. The melt's height is fixed by an assumed volume for each oxide, which the added thickness mostly repeats.", "note": "This is one small glass. Its step scatters from glass to glass by 0.6 to 1.2 V, depending on the layer, so only the mean of many is a prediction. A state's shares are as the DFT code divides it among the atoms, and another division would give other shares.", "zero_of_the_shifts": "The blank only adds HfO₂ to HfO₂, which should shift nothing, yet its vacuum step lies 0.26 ± 0.05 V from that of the stack with no layer, for an unknown cause. So the zero of these shifts is unsure by about that much, and those from the blank were mostly more negative than the measured ones. This layer's mean shift is negative from the blank and positive from the stack with no layer, so the calculation doesn't show which way it moves a threshold.", "threshold_shift_of_all_cells_V": {"mean": -0.194, "standard_error": 0.08, "cells": 128, "mean_from_the_stack_with_no_layer": 0.071}, "r2SCAN": {"vacuum_step_hafnia_less_silica_eV": -1.042, "slab_gap_eV": 4.278, "highest_filled_state_shares": {"O": 0.95, "Si": 0.0, "Hf": 0.04, "Y": 0.0, "B": 0.0}, "lowest_empty_state_shares": {"O": 0.47, "Si": 0.01, "Hf": 0.41, "Y": 0.11, "B": 0.01}, "threshold_shift_V": -0.881, "largest_force_left_eV_per_angstrom": 0.081, "dopants": {"B": {"effective_coordination_number": 2.94, "oxygen_bond_angstrom": 1.374, "share_of_its_oxygens_on_Si": 0.5, "share_of_its_oxygens_on_Hf": 0.42}, "Y": {"effective_coordination_number": 4.7, "oxygen_bond_angstrom": 2.23, "share_of_its_oxygens_on_Si": 0.35, "share_of_its_oxygens_on_Hf": 0.65}}, "Si_O_Si_bridges": 41, "oxygens_on_one_Si": 14, "O_O_bonds": 0}, "structure_from_the_learned_potentials": {"cell_angstrom": [10.5, 10.5, 29.0], "elements": "O O O O O Si O Si O O O O Si O Si O Si O Si O O O O Si O Si Si Si O Si O O O Si O Si Si O Si Si O O Si O O Si O Si O O O O O O O Si Si O O O O Si O O O O O O Si O O Si O O O O Hf O Hf Hf Hf Hf O O O O O O O Hf O O O O O O Hf O Hf Hf O O O O O O Hf O O O O Hf O Hf O O O Hf O Hf O O O O Hf O O O O O Hf Hf Hf O O Hf Hf O O Hf O Hf Hf Hf Y Y O B O O O O B B O B O Y O O O Y O O", "tags": "11101000101010011001111111101001000111111101001000110011101000000100001011211122222121222121112122121111212211212121222222112212221211111211211211111111111111111111", "positions_angstrom": [[3.971, 1.735, 10.576], [2.766, 7.534, 9.86], [5.455, 7.551, 9.873], [7.817, 4.798, 8.111], [0.357, 4.265, 12.392], [1.522, 1.25, 6.36], [5.402, 3.393, 7.854], [4.64, 0.647, 6.491], [7.154, 8.667, 11.623], [2.52, 8.545, 5.54], [7.803, 6.504, 12.852], [1.077, 5.396, 6.841], [4.336, 0.507, 9.589], [9.558, 6.74, 8.072], [8.636, 4.002, 6.954], [9.348, 0.798, 8.88], [3.173, 6.933, 13.31], [3.071, 0.876, 6.246], [10.462, 2.067, 8.713], [4.006, 6.657, 11.929], [3.901, 8.244, 14.041], [7.881, 6.809, 10.105], [4.433, 0.58, 12.998], [0.149, 4.052, 14.012], [8.646, 3.108, 11.534], [0.755, 0.589, 12.909], [6.409, 8.875, 10.123], [1.106, 8.886, 6.257], [9.874, 5.278, 14.706], [4.436, 5.568, 5.859], [0.708, 10.421, 5.797], [0.377, 2.791, 10.09], [4.964, 9.688, 5.857], [10.241, 6.297, 6.652], [1.336, 2.779, 5.754], [0.314, 8.111, 12.978], [4.106, 6.685, 10.305], [7.757, 0.824, 10.613], [3.663, 1.771, 12.242], [8.443, 1.531, 11.909], [4.128, 5.09, 9.808], [9.626, 5.042, 10.079], [2.011, 4.146, 6.387], [9.954, 0.906, 12.02], [1.316, 8.785, 7.884], [4.153, 4.334, 8.338], [2.024, 1.502, 12.539], [5.995, 3.208, 6.33], [0.04, 7.7, 5.874], [4.352, 5.691, 7.48], [1.564, 7.08, 13.056], [0.193, 0.687, 14.519], [7.597, 3.036, 6.224], [9.241, 5.176, 5.985], [2.924, 10.208, 9.442], [10.021, 3.821, 11.052], [8.24, 7.384, 11.598], [9.753, 3.099, 7.696], [1.4, 3.65, 14.972], [5.626, 4.54, 5.465], [3.855, 8.33, 7.779], [4.02, 8.399, 6.149], [4.667, 7.1, 5.413], [5.421, 1.825, 5.725], [1.115, 1.322, 7.905], [5.348, 10.053, 10.427], [2.792, 3.655, 7.74], [5.012, 0.698, 8.075], [2.661, 8.774, 8.801], [3.067, 4.83, 5.345], [4.153, 3.196, 12.763], [8.626, 5.834, 9.04], [0.235, 8.198, 17.44], [3.736, 2.904, 18.609], [2.259, 1.911, 23.654], [7.22, 2.631, 18.354], [2.015, 7.02, 17.668], [8.293, 7.581, 16.472], [7.508, 8.308, 23.227], [2.257, 5.722, 22.132], [0.508, 8.309, 23.23], [0.508, 3.058, 23.229], [7.508, 6.835, 21.839], [9.312, 3.128, 19.662], [0.507, 9.56, 21.645], [9.641, 2.772, 14.114], [0.509, 1.587, 21.839], [5.759, 7.163, 23.653], [0.509, 4.31, 21.646], [6.063, 6.608, 17.252], [9.256, 9.602, 23.6], [0.307, 5.762, 17.999], [2.194, 5.342, 19.979], [2.038, 8.156, 19.297], [9.257, 1.911, 23.653], [7.899, 10.446, 17.657], [4.009, 8.308, 23.23], [7.507, 1.586, 21.839], [7.58, 4.3, 19.482], [5.757, 5.722, 22.131], [6.612, 5.633, 15.319], [2.251, 0.129, 19.985], [5.837, 5.283, 20.053], [5.183, 7.974, 16.029], [2.258, 7.162, 23.655], [9.204, 0.421, 19.94], [5.757, 0.473, 22.129], [9.258, 7.161, 23.654], [0.193, 0.229, 17.829], [5.779, 0.009, 19.954], [4.006, 4.308, 21.648], [7.518, 9.562, 19.544], [7.507, 9.559, 21.643], [2.264, 3.342, 16.719], [4.006, 9.558, 21.646], [9.297, 8.395, 19.648], [2.255, 9.603, 23.603], [2.257, 0.473, 22.13], [0.508, 6.836, 21.84], [9.258, 0.473, 22.128], [5.758, 1.912, 23.654], [5.757, 4.354, 23.605], [7.5, 1.167, 13.131], [9.247, 5.604, 20.007], [7.508, 3.058, 23.23], [4.008, 1.586, 21.84], [6.759, 7.958, 18.681], [4.008, 6.835, 21.843], [7.506, 4.309, 21.646], [2.255, 4.353, 23.606], [9.201, 6.971, 18.262], [9.258, 5.722, 22.13], [9.332, 1.665, 18.246], [2.792, 8.055, 16.164], [0.728, 2.938, 18.019], [0.562, 9.569, 19.418], [4.036, 4.929, 19.203], [9.257, 4.351, 23.603], [4.178, 6.886, 18.416], [5.329, 2.547, 17.514], [5.758, 9.604, 23.602], [0.414, 4.392, 19.486], [8.349, 6.458, 14.775], [4.008, 3.058, 23.23], [6.15, 10.066, 13.422], [4.89, 4.291, 14.377], [3.444, 5.743, 14.338], [3.962, 8.08, 15.449], [2.71, 5.08, 17.342], [5.733, 0.663, 16.876], [7.279, 10.012, 15.416], [5.408, 4.63, 17.58], [6.907, 0.036, 16.604], [8.27, 0.222, 9.504], [1.078, 9.524, 12.765], [9.835, 1.731, 14.953], [7.599, 9.515, 9.141], [9.585, 9.581, 16.077], [4.116, 2.865, 15.906], [9.253, 1.595, 16.147], [7.801, 5.514, 17.921], [3.951, 9.28, 19.512], [9.801, 7.814, 11.712], [9.818, 8.139, 14.282]]}, "structure_after_r2SCAN": {"cell_angstrom": [10.5, 10.5, 29.0], "elements": "O O O O O Si O Si O O O O Si O Si O Si O Si O O O O Si O Si Si Si O Si O O O Si O Si Si O Si Si O O Si O O Si O Si O O O O O O O Si Si O O O O Si O O O O O O Si O O Si O O O O Hf O Hf Hf Hf Hf O O O O O O O Hf O O O O O O Hf O Hf Hf O O O O O O Hf O O O O Hf O Hf O O O Hf O Hf O O O O Hf O O O O O Hf Hf Hf O O Hf Hf O O Hf O Hf Hf Hf Y Y O B O O O O B B O B O Y O O O Y O O", "tags": "11101000101010011001111111101001000111111101001000110011101000000100001011211122222121222121112122121111212211212121222222112212221211111211211211111111111111111111", "positions_angstrom": [[3.971, 1.777, 10.48], [2.787, 7.532, 9.861], [5.467, 7.584, 9.783], [7.817, 4.798, 8.111], [0.395, 4.263, 12.314], [1.522, 1.25, 6.36], [5.402, 3.393, 7.854], [4.64, 0.647, 6.491], [7.205, 8.688, 11.545], [2.52, 8.545, 5.54], [7.911, 6.446, 12.667], [1.077, 5.396, 6.841], [4.341, 0.506, 9.573], [9.558, 6.74, 8.072], [8.636, 4.002, 6.954], [9.354, 0.801, 8.857], [3.281, 6.943, 13.216], [3.071, 0.876, 6.246], [10.462, 2.067, 8.713], [4.174, 6.673, 11.88], [3.987, 8.259, 13.964], [7.842, 6.843, 10.011], [4.354, 0.657, 12.907], [0.218, 3.935, 13.908], [8.641, 3.134, 11.482], [0.724, 0.54, 12.685], [6.419, 8.894, 10.064], [1.106, 8.886, 6.257], [9.955, 5.134, 14.658], [4.436, 5.568, 5.859], [0.708, 10.421, 5.797], [0.387, 2.8, 10.071], [4.964, 9.688, 5.857], [10.241, 6.297, 6.652], [1.336, 2.779, 5.754], [0.417, 8.054, 12.714], [4.152, 6.697, 10.258], [7.673, 0.918, 10.493], [3.584, 1.824, 12.12], [8.375, 1.56, 11.816], [4.148, 5.096, 9.798], [9.63, 5.074, 10.074], [2.011, 4.146, 6.387], [9.854, 0.842, 11.889], [1.316, 8.785, 7.884], [4.153, 4.334, 8.338], [1.946, 1.511, 12.321], [5.995, 3.208, 6.33], [0.04, 7.7, 5.874], [4.352, 5.691, 7.48], [1.703, 7.076, 12.821], [0.246, 0.567, 14.31], [7.597, 3.036, 6.224], [9.241, 5.176, 5.985], [2.931, 10.203, 9.443], [10.026, 3.833, 11.011], [8.291, 7.41, 11.473], [9.753, 3.099, 7.696], [1.506, 3.458, 14.757], [5.626, 4.54, 5.465], [3.855, 8.33, 7.779], [4.02, 8.399, 6.149], [4.667, 7.1, 5.413], [5.421, 1.825, 5.725], [1.115, 1.322, 7.905], [5.348, 10.054, 10.434], [2.792, 3.655, 7.74], [5.012, 0.698, 8.075], [2.661, 8.774, 8.801], [3.067, 4.83, 5.345], [4.008, 3.282, 12.595], [8.626, 5.834, 9.04], [0.417, 7.899, 17.201], [3.885, 2.516, 18.257], [2.384, 1.559, 23.291], [7.318, 2.325, 18.039], [2.168, 6.678, 17.414], [8.46, 7.402, 16.257], [7.634, 7.956, 22.864], [2.382, 5.37, 21.768], [0.633, 7.957, 22.866], [0.634, 2.706, 22.866], [7.634, 6.483, 21.476], [9.42, 2.82, 19.344], [0.633, 9.208, 21.282], [9.696, 2.664, 13.959], [0.634, 1.235, 21.476], [5.885, 6.811, 23.29], [0.634, 3.958, 21.283], [6.133, 6.329, 17.016], [9.381, 9.25, 23.237], [0.45, 5.429, 17.672], [2.326, 4.991, 19.626], [2.157, 7.755, 19.07], [9.382, 1.559, 23.29], [7.998, 10.136, 17.313], [4.134, 7.956, 22.867], [7.632, 1.234, 21.476], [7.703, 3.991, 19.136], [5.883, 5.37, 21.768], [6.682, 5.52, 15.059], [2.389, -0.239, 19.603], [5.954, 4.947, 19.679], [5.328, 7.84, 15.894], [2.383, 6.81, 23.292], [9.323, 0.086, 19.601], [5.882, 0.121, 21.765], [9.383, 6.809, 23.291], [0.32, -0.062, 17.501], [5.884, -0.294, 19.588], [4.131, 3.956, 21.285], [7.619, 9.254, 19.195], [7.633, 9.207, 21.28], [2.401, 2.97, 16.438], [4.131, 9.206, 21.283], [9.389, 8.075, 19.317], [2.381, 9.251, 23.24], [2.383, 0.121, 21.766], [0.634, 6.484, 21.477], [9.383, 0.121, 21.765], [5.883, 1.56, 23.291], [5.883, 4.002, 23.242], [7.389, 1.236, 13.015], [9.375, 5.276, 19.655], [7.633, 2.706, 22.866], [4.134, 1.234, 21.477], [6.755, 7.669, 18.443], [4.133, 6.482, 21.48], [7.631, 3.957, 21.283], [2.38, 4.001, 23.243], [9.37, 6.647, 17.958], [9.384, 5.37, 21.767], [9.448, 1.357, 17.962], [2.955, 7.998, 16.117], [0.859, 2.594, 17.734], [0.704, 9.216, 19.066], [4.149, 4.523, 18.877], [9.383, 3.999, 23.239], [4.271, 6.512, 18.119], [5.475, 2.225, 17.132], [5.884, 9.252, 23.239], [0.541, 4.053, 19.147], [8.44, 6.331, 14.571], [4.133, 2.705, 22.867], [6.071, 10.092, 13.301], [4.902, 4.236, 14.207], [3.498, 5.769, 14.28], [4.098, 8.012, 15.366], [2.842, 4.707, 17.05], [5.938, 0.421, 16.297], [7.551, 9.706, 15.025], [5.512, 4.296, 17.202], [7.116, -0.256, 16.188], [8.237, 0.267, 9.438], [1.108, 9.498, 12.47], [9.87, 1.583, 14.753], [7.581, 9.557, 9.077], [9.759, 9.328, 15.819], [4.224, 2.583, 15.561], [9.252, 1.402, 15.914], [7.896, 5.254, 17.6], [4.098, 8.868, 19.156], [9.866, 7.799, 11.474], [9.968, 7.974, 14.035]]}, "run_times": ["melt and quench of 2 cells with the learned potential PET-MAD, 64 runs (164 atoms): 2,114 to 5,485 s each on 4 vCPUs (AMD EPYC, Intel Xeon).", "r²SCAN relaxation, 128 runs (164 atoms): 118 to 1,173 s each on 16 vCPUs (AMD EPYC, Intel Xeon).", "HSE06 single point, 4 runs (164 atoms): 602 to 1,145 s each on 16 vCPUs (Intel Xeon)."]}